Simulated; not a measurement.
{"formula": "Sr6Sb2O11", "space_group": "P1", "property": "relaxed structure and formation energy", "method": {"name": "r²SCAN", "program": "dft", "known_error": "On oxides and halides in our tests, it missed measured formation enthalpies by 0.07 eV per atom and volumes by 1% on average. Its competing phases and elements may have used any of our builds. Put on one zero, their energies agreed within 0.13 meV per atom in nine of ten, but about one magnetic run in fifty ended in another state."}, "notes": ["A learned potential took the relaxation's first steps, and DFT finished it. No distortion of lower symmetry was looked for, except any that an order of spins or orbitals brings, so the crystal may be unstable against one.", "The values with spin–orbit coupling rest on a further run, with no atom moved. All the others leave it out.", "The hull is built from a list of measured and predicted phases of these elements, in the same method. Most of those were relaxed by a learned potential and then loosely by DFT, which in a few left the potential's cell as it was.", "A label such as Sr1 counts that element's sites, in the structure's order.", "The formation energy is relative to fcc Sr (ferromagnetic in r²SCAN, unlike the real metal; the moments lower that metal by about 8 meV per Sr atom), rhombohedral Sb and O₂ molecules.", "Our list of phases has no other structure of this formula, so none was compared.", "The gap in r²SCAN is typically 20 to 30% too narrow, by our tests."], "structure": {"cell": {"a": 5.948, "b": 5.956, "c": 19.38, "alpha": 90.85, "beta": 97.53, "gamma": 119.75}, "sites": [["Sr", "1a", 0, 0, 0], ["Sr", "1a", 0.0392, 0.9558, 0.1911], ["Sr", "1a", 0.1369, 0.519, 0.6911], ["Sr", "1a", 0.1825, 0.049, 0.374], ["Sr", "1a", 0.2415, 0.5969, 0.8732], ["Sr", "1a", 0.4626, 0.6796, 0.2881], ["Sr", "1a", 0.5185, 0.2337, 0.7873], ["Sr", "1a", 0.5602, 0.7243, 0.4702], ["Sr", "1a", 0.6227, 0.3133, 0.97], ["Sr", "1a", 0.7038, 0.2698, 0.1612], ["Sr", "1a", 0.7927, 0.8704, 0.6611], ["Sr", "1a", 0.905, 0.4214, 0.4997], ["Sb", "1a", 0.2708, 0.6344, 0.0805], ["Sb", "1a", 0.3496, 0.0704, 0.5805], ["Sb", "1a", 0.8173, 0.3566, 0.3305], ["Sb", "1a", 0.881, 0.9134, 0.8306], ["O", "1a", -0.0014, 0.629, 0.2664], ["O", "1a", 0.0463, 0.7874, 0.7669], ["O", "1a", 0.0827, 0.2792, 0.1107], ["O", "1a", 0.1583, 0.4793, 0.3929], ["O", "1a", 0.2342, 0.1501, 0.8846], ["O", "1a", 0.2932, 0.2042, 0.6628], ["O", "1a", 0.3262, 0.4988, 0.9984], ["O", "1a", 0.3493, 0.7383, 0.581], ["O", "1a", 0.405, 0.2559, 0.4988], ["O", "1a", 0.4121, 0.9901, 0.0505], ["O", "1a", 0.4697, 0.236, 0.2685], ["O", "1a", 0.5325, 0.676, 0.7736], ["O", "1a", 0.5325, 0.769, 0.1625], ["O", "1a", 0.6381, 0.0723, 0.3927], ["O", "1a", 0.709, 0.0308, 0.8947], ["O", "1a", 0.7338, 0.239, 0.61], ["O", "1a", 0.7629, 0.6032, 0.3874], ["O", "1a", 0.8433, 0.6369, 0.8935], ["O", "1a", 0.8846, 0.1182, 0.2757], ["O", "1a", 0.9206, 0.1954, 0.77], ["O", "1a", 0.9388, 0.6348, 0.0804], ["O", "1a", 0.9659, 0.8546, 0.5501]], "relaxed_in": "r²SCAN", "before_relaxation": {"source": "a guess, made by putting other elements into another crystal's structure, and relaxing or resizing it with learned potentials", "space_group": "P1", "cell": {"a": 5.954, "b": 5.961, "c": 19.361, "alpha": 90.89, "beta": 97.55, "gamma": 119.76}, "sites": [["Sr", "1a", 0, 0, 0], ["Sr", "1a", 0.0412, 0.9562, 0.191], ["Sr", "1a", 0.1363, 0.5204, 0.691], ["Sr", "1a", 0.1819, 0.0494, 0.3743], ["Sr", "1a", 0.242, 0.5978, 0.8733], ["Sr", "1a", 0.4625, 0.6789, 0.2875], ["Sr", "1a", 0.517, 0.2332, 0.7866], ["Sr", "1a", 0.5597, 0.7272, 0.4697], ["Sr", "1a", 0.6234, 0.3138, 0.9696], ["Sr", "1a", 0.7055, 0.2712, 0.1608], ["Sr", "1a", 0.7913, 0.8709, 0.6608], ["Sr", "1a", 0.9051, 0.4242, 0.4994], ["Sb", "1a", 0.2739, 0.6355, 0.0804], ["Sb", "1a", 0.3495, 0.0745, 0.5803], ["Sb", "1a", 0.8174, 0.3573, 0.3301], ["Sb", "1a", 0.88, 0.9132, 0.8304], ["O", "1a", 0.0015, 0.6296, 0.266], ["O", "1a", 0.0456, 0.7883, 0.7665], ["O", "1a", 0.0873, 0.2807, 0.1115], ["O", "1a", 0.1574, 0.479, 0.393], ["O", "1a", 0.2337, 0.1526, 0.8839], ["O", "1a", 0.2904, 0.2059, 0.6627], ["O", "1a", 0.3297, 0.499, 0.9982], ["O", "1a", 0.3493, 0.7427, 0.5809], ["O", "1a", 0.4066, 0.2612, 0.4987], ["O", "1a", 0.4147, 0.9907, 0.0494], ["O", "1a", 0.4711, 0.2387, 0.2677], ["O", "1a", 0.531, 0.6734, 0.7737], ["O", "1a", 0.537, 0.7707, 0.1621], ["O", "1a", 0.6361, 0.0737, 0.3924], ["O", "1a", 0.7069, 0.028, 0.895], ["O", "1a", 0.7342, 0.2453, 0.6106], ["O", "1a", 0.7644, 0.6063, 0.3868], ["O", "1a", 0.8463, 0.638, 0.8936], ["O", "1a", 0.8853, 0.118, 0.2759], ["O", "1a", 0.9154, 0.1939, 0.7696], ["O", "1a", 0.9414, 0.6351, 0.0801], ["O", "1a", 0.9651, 0.8599, 0.5486]]}}, "values": {"formation_energy_eV_per_atom": -2.655, "energy_above_hull_meV_per_atom": 0, "cohesive_energy_eV_per_atom": 5.13, "band_gap_eV": 3.29, "gap_is_direct": false, "least_direct_gap_eV": 3.34, "density_g_per_cm3": 5.34, "volume_Å3_per_atom": 15.48, "magnetic_order": "none", "formation_energy_with_spin_orbit_eV_per_atom": -2.651, "band_gap_with_spin_orbit_eV": 3.29, "least_direct_gap_with_spin_orbit_eV": 3.35, "dimensions_of_bonding": 3, "is_polar": true, "nearest_neighbours_Å": {"Sb–O": 1.91, "Sr–O": 2.37}, "neighbours": {"Sr1, Sr10, Sr11 and Sr12": "7 O at 2.52 to 2.77 Å", "Sr2, Sr3, Sr8 and Sr9": "6 O at 2.37 to 2.65 Å", "Sr4 and Sr7": "10 O (7 at 2.56 to 2.89 and 3 at 3.31 to 3.42 Å) [1 more O at 3.80 to 3.82 Å]", "Sr5 and Sr6": "7 O at 2.54 to 2.78 Å [2 more O at 3.32 to 3.38 Å]", "Sb1 and Sb2": "5 O at 1.91 to 1.98 Å [SbO₅ trigonal bipyramid]", "Sb3 and Sb4": "6 O at 1.98 to 2.02 Å [SbO₆ octahedron]", "O1, O5, O8, O11, O12, O14, O15, O17, O18, O19, O20 and O21": "1 Sb at 1.98 to 2.02 Å and 4 Sr at 2.38 to 2.89 Å", "O2 and O4": "1 Sb at 1.99 to 2.02 Å and 5 Sr (4 at 2.37 to 2.78 and 1 at 3.31 to 3.35 Å)", "O3, O6, O7, O9, O10, O13, O16 and O22": "1 Sb at 1.91 to 1.98 Å and 3 Sr at 2.43 to 2.63 Å"}, "shortest_distances_of_other_pairs_Å": {"Sr–Sb": 3.24, "Sr–Sr": 3.34}, "lowest_mixture_of_other_formulas": [{"formula": "Sr4Sb2O9", "space_group": "P2_1/c", "share_of_atoms": 0.789, "formation_energy_eV_per_atom": -2.526, "structure_is_by_analogy": true}, {"formula": "SrO", "space_group": "Fm-3m", "share_of_atoms": 0.21, "formation_energy_eV_per_atom": -2.976, "structure_is_from": "the Materials Project"}], "energy_above_that_mixture_meV_per_atom": -34}, "notes_on_the_results": {"notes": ["Through its 6 to 10 O, each Sr shares faces with 1 to 6 Sr and 0 to 3 Sb, edges with 2 to 4 Sr and 0 to 3 Sb, and corners with 2 to 9 Sr and 0 to 6 Sb. Through their 5 O, Sb1 and Sb2 each share edges with 4 Sr, and corners with 8 Sr. Through their 6 O, Sb3 and Sb4 each share faces with 5 Sr, edges with 3 Sr, and corners with 6 Sr.", "The relaxed crystal is itself among the listed phases, one built by analogy with a form of Sr₆Nb₂O₁₁.", "No moments survive from a start with parallel spins.", "The band gap is indirect, from the zone-boundary point k = (0, 0.5, 0) to Γ. The least direct gap lies at Γ. Here k is in the reciprocal axes of the conventional cell."]}, "run_times": {"relaxation_and_ground_state": ["The learned potential PET-MAD, first guess at the structure, which DFT may not use (38 atoms): 14 s on 4 vCPUs (AMD EPYC).", "r²SCAN single point, 3 runs (38 atoms): from 14 s (16 k-points) to 52 s (84 k-points) on 16 vCPUs (AMD EPYC), summing to 88 s.", "r²SCAN relaxation (38 atoms, 16 k-points, 6 steps): 26 s on 16 vCPUs (AMD EPYC).", "r²SCAN single point with band energies, 2 runs (38 atoms, 16 k-points): 32 s (bands at 29 k-points) and 59 s (bands at 74 k-points) on 16 vCPUs (AMD EPYC).", "r²SCAN+SOC single point with band energies (38 atoms, 16 k-points, bands at 13 k-points): 80 s on 16 vCPUs (AMD EPYC).", "Together these used 77 vCPU-minutes."]}}